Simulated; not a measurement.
{"formula": "LiInSi2O6", "space_group": "C2/c", "property": "band gap", "method": {"name": "HSE06, without phonons or spin–orbit coupling, but for the values that name the coupling", "program": "dft"}, "notes": ["HSE06's band edges were sought on its k-mesh, at points where the ground state's bands lie at or near their edges, and where its own levels pointed to a narrower gap. So a place that symmetry doesn't fix is usually taken from those bands, and is only rough.", "Coordinates of k are in the reciprocal axes of the conventional cell."], "values": {"band_gap_eV": 5.69, "gap_type": "indirect", "valence_top_at": "near k = (0, 0.55, 0)", "conduction_bottom_at": "Γ", "least_direct_gap_eV": 5.84, "least_direct_gap_at": "Γ", "band_gap_with_spin_orbit_eV": 5.69}, "structure": {"cell": {"a": 9.813, "b": 9.103, "c": 5.392, "beta": 110.57}, "sites": [["Li", "4e", 0, 0.242, 0.25], ["In", "4e", 0, 0.8918, 0.25], ["Si", "8f", 0.1979, 0.4151, 0.7192], ["O", "8f", 0.1229, 0.083, 0.1641], ["O", "8f", 0.1267, 0.2569, 0.6304], ["O", "8f", 0.1466, 0.4805, 0.9554]], "relaxed_in": "r²SCAN", "starting_structure": "a measured one from the Crystallography Open Database"}, "ground_state": {"method": "r²SCAN", "program": "dft", "energy_above_hull_meV_per_atom": 0, "band_gap_eV": 4.58, "magnetic_order": "none"}, "notes_on_the_results": {"notes": ["Spin–orbit coupling doesn't change the gap in r²SCAN on this structure, and so is taken not to change HSE06's."], "on_the_method": {"known_error": "In our tests on crystals other than halides to which it gave 4 to 6 eV, HSE06 missed 14 measured band gaps by 0.4 eV on average, nearly always too narrow, and 28 edges of absorption by as much, either way."}}, "run_times": {"this_property": ["HSE06 single point with band energies (20 atoms, 24 k-points, bands at 4 k-points): 21 s on 16 vCPUs (AMD EPYC).", "r²SCAN+SOC single point with band energies (20 atoms, 45 k-points, with a search for the band edges over many further k-points): 16 s on 16 vCPUs (AMD EPYC).", "Together these used 9.9 vCPU-minutes.", "Of these, the runs added for a study of the band edges with spin–orbit coupling (methods run: r²SCAN+SOC) used 4.3 vCPU-minutes.", "A calculation may also rest on runs that weren't added for it."]}}